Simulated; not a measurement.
{"formula": "V3Si", "space_group": "Pm-3n", "property": "an error bar on a formation energy", "method": {"name": "BEEF-vdW's ensemble, starting from the crystal as relaxed in r²SCAN", "program": "VASP 6.6.1", "settings": {"compare": "elements"}, "run_in": "BEEF-vdW", "as_run": ["Energies in BEEF-vdW, by VASP. Each spread is one standard deviation over its ensemble of functionals, with the structures and densities held.", "The crystal was relaxed again in BEEF-vdW, from its ground state's magnetic order, and its volume grew by 1.5% and it lost its moments."], "by_quantity": ["formation energy: BEEF-vdW, with its ensemble's spread"], "in_general": "The crystal, its elements and competing phases are relaxed in BEEF-vdW, which has an ensemble of variants (Wellendorff et al., 2012). All variants are GGAs with the same dispersion, so their spread misses shared errors. Of our 124 nonmagnetic compounds, 65% had a measured enthalpy within one spread. BEEF-vdW's formation enthalpies averaged 0.18 eV per atom too shallow for insulators, 0.12 for carbides, nitrides and borides, and about right for intermetallics. VASP gives the energies, their parts, forces and stresses, and ASE makes the ensemble's members from the parts. Our own scripts step the structures to their minima, take differences between phases, and work out the members' spread and shares."}, "notes": ["Energies in BEEF-vdW, by VASP. Each spread is one standard deviation over its ensemble of functionals, with the structures and densities held.", "It wasn't set against any competing phase.", "All the ensemble's functionals are GGAs, so its spread leaves out what a U or exact exchange would do to d or f electrons with moments. Our 124 test compounds had no moments."], "values": {"formation_energy_in_BEEF-vdW_in_eV_per_atom": -0.459, "spread_of_the_formation_energy_over_BEEF-vdW's_ensemble_in_eV_per_atom": 0.116}, "structure": {"cell": {"a": 4.677}, "sites": [["V", "6c", 0.25, 0, 0.5], ["Si", "2a", 0, 0, 0]], "relaxed_in": "r²SCAN", "starting_structure": "a measured one from the Crystallography Open Database"}, "notes_on_the_results": {"notes": ["The crystal was relaxed again in BEEF-vdW, from its ground state's magnetic order, and its volume grew by 1.5% and it lost its moments.", "Formation energy: −0.459 eV per atom, with a spread of 0.116, from bcc V (space group Im-3m) and Si (space group Fd-3m)."], "on_the_method": {"uncertainty_of_the_calculation": {"formation energy": "0.12 eV per atom"}}}, "run_times": {"this_calculation": ["VASP, BEEF-vdW single point, 4 runs (8 atoms): from 52 s (54 k-points, spin-polarised, light settings) to 2.5 min (500 k-points, spin-polarised) on 16 vCPUs, summing to 6.1 min.", "The learned potential PET-OMat, finite-difference Hessian to precondition DFT's relaxation, 2 runs (8 atoms): 12 to 13 s each on 4 vCPUs (Intel Xeon).", "VASP, BEEF-vdW relaxation, 2 runs (8 atoms, 256 k-points, spin-polarised, 3 steps): 2.8 to 3.2 min each on 16 vCPUs (Intel Xeon).", "VASP, BEEF-vdW single point with its error ensemble, 3 runs: from 22 s (1 atom, 20×20×20 k-mesh) to 63 s (8 atoms, 500 k-points) on 16 vCPUs (AMD EPYC), summing to 1.8 min.", "Together these used 3.7 vCPU-hours."]}}